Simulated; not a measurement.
{"formula": "AuTeI", "space_group": "P2_1/c", "property": "spin–orbit splittings at the band edges", "method": {"name": "r²SCAN with spin–orbit coupling", "program": "dft", "known_error": "In our tests on 11 semiconductors with no atom heavier than tellurium, r²SCAN's split-off energies were typically 5% under the measured ones (in Carrier and Wei, arXiv:cond-mat/0403409), while its gaps are usually too narrow, and its spin splittings have had only one test against measurement (Sakano et al., arXiv:1205.3005)."}, "notes": ["The bands, and so the gap, were made self-consistent with spin–orbit coupling, with no atom moved.", "The crystal has an inversion, which with time reversal keeps every level twofold, so no band's spins are split.", "Coordinates of k are in the reciprocal axes of the conventional cell.", "The remaining notes are on the crystal's structure and ground state.", "With spin–orbit coupling a gap in r²SCAN+rVV10 is usually too narrow, so it needn't be nearer the real one than the gap without."], "caution": "The crystal's structure or ground state is in some doubt; see the notes after the results.", "values": {"r²SCAN_gap_without_the_coupling_eV": 1.07, "r²SCAN_gap_with_the_coupling_eV": 0.88, "valence_top_at": "near k = (0.19, 0, 0.15)", "conduction_bottom_at": "near k = (0, 0.4, 0)", "valence_spin_splitting_meV": 0, "valence_spin_splitting_coefficient_α_eV_Å": 0, "conduction_spin_splitting_meV": 0, "conduction_spin_splitting_coefficient_α_eV_Å": 0}, "measured": ["Measured: optical gap 0.9 eV (approximate value, spectral reflectance)."], "structure": {"cell": {"a": 7.282, "b": 7.672, "c": 7.309, "beta": 105.5}, "sites": [["Au", "4e", 0.0312, 0.1372, 0.2663], ["Te", "4e", 0.1764, 0.634, 0.9862], ["I", "4e", 0.3214, 0.0899, 0.1063]], "relaxed_in": "r²SCAN+rVV10", "starting_structure": "a measured one from the Crystallography Open Database"}, "ground_state": {"method": "r²SCAN+rVV10", "program": "dft", "energy_above_hull_meV_per_atom": 0, "magnetic_order": "none"}, "notes_on_the_results": {"notes": ["Without the coupling, neither edge is a threefold level that lies clear of the other bands, so no split-off energy is given.", "The remaining notes are on the crystal's structure and ground state.", "In our tests on compounds of Rh, Ir, Pd, Pt or Au with oxygen or a halogen, so narrow a gap in r²SCAN+rVV10 was typically 45 to 65% narrower than HSE06's, which may itself be too wide."]}, "run_times": {"this_property": ["r²SCAN single point (12 atoms, 30 k-points): 7 s on 4 vCPUs (AMD EPYC).", "r²SCAN single point (12 atoms, 5×5×5 k-mesh): 15 s on 16 vCPUs (Intel Xeon).", "r²SCAN single point with band energies, 3 runs (12 atoms, 30 k-points): from 13 s (bands at 74 k-points) to 17 s (bands at 79 k-points) on 16 vCPUs, summing to 46 s.", "r²SCAN+SOC single point with band energies (12 atoms, 30 k-points, with a search for the band edges over many further k-points): 37 s on 16 vCPUs (Intel Xeon).", "Together these used 27 vCPU-minutes."]}}